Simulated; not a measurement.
{"film": "borosilicate glass with four B to 15 Si", "guest": "Mg", "charge": "+2", "method": "Plane-wave PAW DFT in our DFT code, at Γ, in fixed periodic cells with one added atom of the guest. Many starts were proposed by a learned potential, and r²SCAN found every structure here, with a cutoff of 330 eV, coarse grids and a held total spin. Energies are single points at those structures, with a free spin and the program's search for lower electronic states, in r²SCAN, r²SCAN+rVV10 and PBEsol at 570 eV, and in HSE06 and DD-PBE0 at 510 eV. (The cutoffs are smooth, and the program's warnings quote their upper ends, 10% higher.) Another method may prefer another site, spin or path than r²SCAN's. DD-PBE0 is PBE0 with 1/ε∞ of exact exchange, here 0.47. A full shell with a wide gap was tested for a magnetic state only in r²SCAN. There is no spin–orbit coupling, and no thermal or zero-point term. A cell's highest filled and lowest empty Kohn–Sham levels are given where they lie at the guest, shifted for its images, which can put them outside the gap.", "cells": "The film is modelled by 5 periodic cells, with no surface, which were chosen from 12 for a low energy and a wide gap. Each was built from chosen groups, with no dangling bond, by Wooten, Winer and Weaire's bond switching on our own rough springs, at a chosen 2.12 g/cm³, so its chemistry is assumed, and a deposited film has more defects. The learned potential PET-MAD-S 1.6 then relaxed each, with or without a brief anneal, and kept whichever of 40 or more local disturbances lowered it, and r²SCAN+rVV10 relaxed it to zero stress. This record uses 2 of them.", "check_against_measurements": "This film and charge haven't been checked. In the method's main check, which it missed, singly charged ions' barriers in SiO₂ and As₂Se₃ were about a quarter too low. Six looser comparisons were from 56% too low to 31% too high, and four disputed or doubtful measurements were missed by factors of 2 to 9.", "known_errors": "Cells' barriers scatter by a median 21% of their mean. A missed chain leaves a barrier too high, and a missed site too low. Searched twice as hard from another seed, 11 barriers under 2.8 eV moved by a mean of 7% (37% at worst). Higher ones are usually too high: 11 moved by a mean of 12% (39% at worst), mostly downwards. The RPA, at r²SCAN's structures, differed from 113 full shells' barriers by a mean of 4%, and VASP's r²SCAN from 14 barriers by 1%. In cells four times as large, 9 barriers at charge +1 moved by a mean of 1.4%, and 3 other saddles weren't found again. Real films have rarer and deeper traps, and other defects, than a few small cells do.", "film_alone": {"atoms_in_a_cell": {"Si": 30, "B": 8, "O": 72}, "density_g_per_cm3": 2.11, "r²SCAN_permittivity_at_Γ_as_a_median_of_three_cells": {"static": 3.62, "optical": 2.11}, "gap_at_Γ_eV": {"r²SCAN": 6.36, "r²SCAN+rVV10": 6.22, "PBEsol": 5.68, "HSE06": 7.48, "DD-PBE0": 10.54}}, "definitions": "A cell's barrier is the highest top on the lowest chain of hops found that takes the guest from its lowest site to a site at least 10 Å away, and counts from the lowest site. The search, in r²SCAN, pulled the guest from the low sites in many directions, ran elastic bands between some of them, converged the saddles that mattered, and relaxed to both sides of each. The other methods were run only at the first site and r²SCAN's one or two highest tops, so they can miss their own highest. It's that atom's own barrier, with no field and no other defect. The charge is the whole cell's, and the barrier has no correction for its images. The film's strain energy is that of its atoms as they stand, with the guest taken away, over the untouched film. Its lasting change compares the last site with the first, each emptied and relaxed. Two of the film's atoms count as bonded up to 0.33 Å over their covalent radii's sum, unless both are Si, Ge, B or P and they share two or more N, O or C neighbours. A bond is listed as broken or made only if their distance also changes by over 0.5 Å, and a metal's contacts with metals, Si or Ge aren't listed.", "this_charge's_mean_energy_over_the_stablest_at_mid-gap_eV": {"r²SCAN": 0.0, "HSE06": 0.0}, "mean_barrier_eV": {"r²SCAN": 1.47, "r²SCAN+rVV10": 1.46, "PBEsol": 1.37, "HSE06": 1.43, "DD-PBE0": 1.5}, "methods_spread_percent_of_r²SCAN's": 9, "methods_agree_on_the_cells'_order": true, "rates": {"about": "log₁₀ of the rate a second of such a move, from each method's mean barrier, with an assumed prefactor of 10¹³ a second, no field, and the film and the charge unchanged. An error of 0.2 eV is 1.5 powers of ten at 400 °C.", "100 °C": {"r²SCAN": -6.9, "r²SCAN+rVV10": -6.7, "PBEsol": -5.5, "HSE06": -6.3, "DD-PBE0": -7.3, "r²SCAN's_slowest_and_fastest_cells": [-8.4, -5.1]}, "400 °C": {"r²SCAN": 2.0, "r²SCAN+rVV10": 2.1, "PBEsol": 2.7, "HSE06": 2.3, "DD-PBE0": 1.8, "r²SCAN's_slowest_and_fastest_cells": [1.1, 2.9]}}, "by_cell": {"cell 1": {"search": "166 pulls and 26 bands met 74 sites and 21 converged saddles, in 10,550 force calls, of which the last 3,677 gained little or nothing.", "barrier_eV": {"r²SCAN": 1.34, "r²SCAN+rVV10": 1.34, "PBEsol": 1.27, "HSE06": 1.3, "DD-PBE0": 1.41}, "r²SCAN": {"lowest_site": {"film's_bonds_changed": "none", "neighbours_Å": "O 2.03, O 2.06, O 2.09, O 2.12, O 2.16, O 2.46", "guest's_Bader_charge_e": 1.78, "cell's_moment_μB": 0, "film's_strain_energy_eV": 1.94, "atoms_within_3.6_Å_of_the_guest_xyz": "O 0.03 0.22 -2.02; O 1.36 1.31 0.82; O -0.96 -1.68 0.79; O 0.98 -1.84 -0.39; O -1.08 1.42 1.21; O -2.20 -0.45 -1.00; B -0.04 -2.57 0.21; Si 0.30 1.89 1.97; Si -1.56 -0.06 -2.47; B -1.86 2.24 0.36; O -1.30 2.49 -0.85; Si -2.54 -1.48 0.24; O 2.45 0.95 -1.42; Si 1.61 0.15 -2.54; Si 2.51 1.99 -0.19; B 1.77 -2.30 -1.49; O 2.03 -1.41 -2.46; O 0.50 1.08 3.33"}, "highest_top": {"distance_from_the_lowest_site_Å": 2.3, "film's_bonds_changed_since_then": "none", "neighbours_Å": "O 1.93, O 2.01, O 2.17, O 2.18, O 2.32, O 2.47, Si 2.48", "guest's_Bader_charge_e": 1.77, "cell's_moment_μB": 0, "film's_strain_energy_eV": 2.33, "atoms_within_3.6_Å_of_the_guest_xyz": "O -1.78 0.72 0.07; O -0.35 -1.61 -1.16; O 1.15 -0.52 1.77; O 1.71 1.35 0.18; O 2.02 -1.04 -0.48; O -1.32 -0.34 2.06; Si 2.36 -0.07 0.77; B -2.22 0.42 1.36; Si 1.24 -1.94 -1.60; O -1.22 1.48 -2.20; Si 0.04 -0.13 2.93; Si -2.47 0.79 -1.45; Si -1.95 -2.12 -1.39; O -2.67 -0.75 -1.88; O 0.08 3.33 0.42; Si 1.55 2.97 -0.15; O 0.16 1.44 3.23"}, "hops": [{"top_eV": 1.34, "neighbours_at_the_top_Å": "O 1.93, O 2.01, O 2.17, O 2.18, O 2.32, O 2.47, Si 2.48", "next_site_eV": 0.31, "neighbours_there_Å": "O 1.99, O 2.03, O 2.08, O 2.12, O 2.13", "guest_moves_Å": 4.5, "film's_largest_move_Å": 0.6, "lesser_sites_passed": 1}, {"top_eV": 1.3, "neighbours_at_the_top_Å": "O 1.97, O 1.98, O 2.07, O 2.17, O 2.24", "next_site_eV": 0.77, "neighbours_there_Å": "O 1.99, O 2.00, O 2.06, O 2.09, O 2.10", "guest_moves_Å": 3.9, "film's_largest_move_Å": 0.9, "lesser_sites_passed": 4}, {"top_eV": 1.12, "neighbours_at_the_top_Å": "O 1.98, O 2.05, O 2.06, O 2.10", "next_site_eV": 0.89, "neighbours_there_Å": "O 2.01, O 2.04, O 2.04, O 2.13", "guest_moves_Å": 2.6, "film's_largest_move_Å": 0.8, "lesser_sites_passed": 2}, {"top_eV": 1.07, "neighbours_at_the_top_Å": "O 1.98, O 2.00, O 2.01, O 2.23", "next_site_eV": 0.76, "neighbours_there_Å": "O 1.98, O 2.03, O 2.04, O 2.06, O 2.11", "guest_moves_Å": 0.3, "film's_largest_move_Å": 1.4, "lesser_sites_passed": 1}, {"top_eV": 1.18, "top_is": "the highest point of a pull or a band, as no saddle converged", "neighbours_at_the_top_Å": "O 1.96, O 1.97, O 2.01, O 2.35, O 2.64", "next_site_eV": 0.84, "neighbours_there_Å": "O 2.16, O 2.18, O 2.21, O 2.26, O 2.34", "guest_moves_Å": 2.4, "film's_largest_move_Å": 1.0, "lesser_sites_passed": 1}], "film's_bonds_changed_at_the_end": "none", "lasting_change_in_the_film_eV": 0.0}}, "cell 2": {"search": "87 pulls and 8 bands met 58 sites and 15 converged saddles, in 7,043 force calls, of which the last 4,131 gained little or nothing.", "barrier_eV": {"r²SCAN": 1.59, "r²SCAN+rVV10": 1.58, "PBEsol": 1.48, "HSE06": 1.56, "DD-PBE0": 1.6}, "r²SCAN": {"lowest_site": {"film's_bonds_changed": "none", "neighbours_Å": "O 2.02, O 2.08, O 2.12, O 2.17, O 2.19", "guest's_Bader_charge_e": 1.79, "cell's_moment_μB": 0, "film's_strain_energy_eV": 1.95, "atoms_within_3.6_Å_of_the_guest_xyz": "O -1.94 0.52 -0.20; O -0.32 -1.98 0.54; O 1.88 0.82 0.55; O 1.10 -1.24 -1.39; O 0.14 0.49 2.13; Si 0.88 -2.60 -0.46; Si 1.80 0.52 2.19; Si -2.20 1.86 0.81; O -1.41 0.27 -2.69; O -1.06 2.88 0.28; B 2.84 1.29 -0.36; Si -2.69 0.33 -1.72; B -0.84 1.03 2.99; O 3.01 0.56 -1.48; O -1.97 1.47 2.36; Si -0.66 -2.67 2.04; Si 2.51 -0.79 -2.22; O 2.18 -2.74 0.47; O 2.39 -0.94 2.43"}, "highest_top": {"distance_from_the_lowest_site_Å": 4.5, "film's_bonds_changed_since_then": "none", "neighbours_Å": "O 1.98, O 2.02, O 2.15, O 2.17", "guest's_Bader_charge_e": 1.78, "cell's_moment_μB": 0, "film's_strain_energy_eV": 2.24, "atoms_within_3.6_Å_of_the_guest_xyz": "O -0.92 -0.67 -1.63; O -0.80 -0.73 1.71; O 1.89 0.80 0.62; O -0.28 1.68 1.35; Si 1.15 2.28 0.75; O -2.03 1.54 -1.05; Si -0.61 0.66 2.61; O -1.14 -2.59 0.01; Si -1.44 0.76 -2.36; Si -0.56 -2.39 1.50; O 0.82 2.69 -0.77; O 1.03 -2.49 1.44; Si -1.76 -2.12 -1.41; O -0.09 1.45 -2.87; Si 3.36 -0.02 0.46; O 3.29 -0.49 -1.08; Si 1.11 2.42 -2.37"}, "hops": [{"top_eV": 1.1, "neighbours_at_the_top_Å": "O 2.02, O 2.16, O 2.19, O 2.34, O 2.61", "next_site_eV": 0.61, "neighbours_there_Å": "O 2.04, O 2.09, O 2.15, O 2.22, O 2.40", "guest_moves_Å": 4.0, "film's_largest_move_Å": 1.0, "lesser_sites_passed": 2}, {"top_eV": 1.59, "neighbours_at_the_top_Å": "O 1.98, O 2.02, O 2.15, O 2.17", "next_site_eV": 0.55, "neighbours_there_Å": "O 2.10, O 2.11, O 2.18, O 2.25, O 2.28", "guest_moves_Å": 5.3, "film's_largest_move_Å": 0.6, "lesser_sites_passed": 1}, {"top_eV": 0.9, "neighbours_at_the_top_Å": "O 2.06, O 2.08, O 2.21", "next_site_eV": 0.56, "neighbours_there_Å": "O 2.08, O 2.18, O 2.20, O 2.32, O 2.40", "guest_moves_Å": 4.1, "film's_largest_move_Å": 0.7, "lesser_sites_passed": 1}, {"top_eV": 0.83, "neighbours_at_the_top_Å": "O 2.00, O 2.07, O 2.19, O 2.44", "next_site_eV": 0.35, "neighbours_there_Å": "O 1.97, O 2.01, O 2.04, O 2.20", "guest_moves_Å": 2.0, "film's_largest_move_Å": 0.7}], "film's_bonds_changed_at_the_end": "none", "lasting_change_in_the_film_eV": 0.0}}}, "run_times": ["further relaxations at one charge, in r²SCAN at the searches' cutoff, in our DFT code, 2 runs (111 atoms): 2,451 to 4,948 s each on 8 vCPUs (Intel Xeon).", "a stretch of the search for hops, in r²SCAN at the searches' cutoff, in our DFT code, 5 runs (111 atoms): 2,809 to 7,601 s each on 16 vCPUs (AMD EPYC, Intel Xeon).", "single points in r²SCAN, with the search for lower states, in our DFT code, 6 runs (110 to 111 atoms): 128 to 679 s each on 8 vCPUs (AMD EPYC, AMD EPYC 9755, Intel Xeon).", "single points in r²SCAN, then r²SCAN+rVV10, then PBEsol, with the search for lower states, in our DFT code, 5 runs (111 atoms): 89 to 204 s each on 8 vCPUs (AMD EPYC, Intel Xeon).", "single points in HSE06, then DD-PBE0, with the search for lower states, in our DFT code, 5 runs (111 atoms): 15 to 21 s each on one H100.", "relaxations of the film with the guest taken out, in r²SCAN at the searches' cutoff, in our DFT code, 2 runs (110 atoms): 435 to 884 s each on 4 vCPUs (Intel Xeon).", "bands that could complete a lower chain, in r²SCAN at the searches' cutoff, in our DFT code (111 atoms): 35 s on one H100."]}